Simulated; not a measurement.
{"formula": "BeAl2SiN4", "space_group": "I-42m", "property": "elastic stiffness", "method": {"name": "r²SCAN, from the stresses under strains of about 1% with the atoms relaxed, at 0 K", "program": "dft", "known_error": "In our tests of r²SCAN on semiconductors and insulators without moments, the bulk modulus was typically 6% from the measured one (167 crystals), and the shear modulus 4%, mostly too high (57)."}, "notes": ["The constants are the independent ones, in Voigt's notation, with x along a and y in the plane of a and b.", "The first three moduli are a polycrystal's, as Hill's means of Reuss's and Voigt's bounds, and they give the sound speeds and the Debye temperature. The hydrostatic bulk modulus is a single crystal's, in the limit of zero pressure. The minimum conductivity is Cahill's estimate of what vibrations alone would carry in the same solid fully disordered, at high temperature, and isn't the crystal's.", "An elastically stable crystal can still have unstable vibrations.", "The remaining notes are on the crystal's structure and ground state.", "The gap in r²SCAN is typically 20 to 30% too narrow, by our tests."], "structure": {"cell": {"a": 4.22, "c": 8.446}, "sites": [["Be", "2a", 0, 0, 0], ["Al", "4d", 0, 0.5, 0.25], ["Si", "2b", 0, 0, 0.5], ["N", "8i", 0.2435, 0.2435, 0.3831]], "relaxed_in": "r²SCAN", "starting_structure": "a calculated one from the Alexandria database"}, "values": {"bulk_modulus_GPa": 219, "shear_modulus_GPa": 149, "young_modulus_GPa": 365, "poisson_ratio": 0.22, "elastically_stable": true, "elastic_constants_GPa": {"C11": 332, "C12": 154, "C13": 160, "C33": 358, "C44": 210, "C66": 203}, "density_g_per_cm3": 3.25, "hydrostatic_bulk_modulus_GPa": 219, "bulk_modulus_bounds_GPa": [219, 219], "shear_modulus_bounds_GPa": [137, 161], "universal_anisotropy_index": 0.86, "bulk_over_shear_modulus": 1.47, "young_moduli_along_x_y_z_GPa": [234, 234, 253], "linear_compressibilities_along_x_y_z_per_TPa": [1.61, 1.61, 1.35], "longitudinal_sound_speed_km_per_s": 11.3, "transverse_sound_speed_km_per_s": 6.78, "mean_sound_speed_km_per_s": 7.5, "debye_temperature_K": 1058, "minimum_lattice_thermal_conductivity_W_per_m_K": 3.1}, "ground_state": {"method": "r²SCAN", "program": "dft", "energy_above_hull_meV_per_atom": 50, "magnetic_order": "none"}, "run_times": {"this_property": ["r²SCAN relaxation in a fixed cell for the elastic constants (8 atoms, 245 k-points, 5 steps): 8 s on 16 vCPUs (Intel Xeon 6975P-C).", "r²SCAN relaxation in a fixed cell for the elastic constants, 3 runs (8 atoms, 245 k-points): from 8 s (4 steps) to 20 s (5 steps) on 4 vCPUs, summing to 37 s.", "Together these used 4.6 vCPU-minutes."]}}